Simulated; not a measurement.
{"formula": "Ba3Ag3Ga8", "space_group": "Immm", "property": "plasma frequency and Fermi velocity", "method": {"name": "r²SCAN", "program": "The DFT code and BoltzTraP2 26.3.1", "known_error": "In our tests on 28 metals, its plasma frequencies missed the measured ones by 13% in the median and were mostly too high, most of all in the magnets Fe and FeSn, at 1.7 and 2.6 times the measured."}, "notes": ["BoltzTraP2 interpolated the bands from 5940 irreducible k-points. The sums over the Fermi surface are at 300 K, without spin–orbit coupling. The plasma frequency is Drude's, unscreened. All electrons are taken to have one mean free path λ, which isn't calculated. Correlations that make electrons heavier are left out."], "structure": {"cell": {"a": 4.59, "b": 10.146, "c": 13.774}, "sites": [["Ba", "2a", 0, 0, 0], ["Ba", "4i", 0, 0, 0.3075], ["Ag", "2d", 0.5, 0, 0.5], ["Ag", "4h", 0, 0.2173, 0.5], ["Ga", "8l", 0, 0.2722, 0.1433], ["Ga", "8l", 0, 0.3631, 0.3342]], "relaxed_in": "r²SCAN", "starting_structure": "a calculated one from the Alexandria database"}, "values": {"plasma_frequency_eV": 3.25, "rms_fermi_velocity_1e5_m_per_s": 4.76, "resistivity_times_mean_free_path_1e-16_ohm_m2": 23.7, "lowest_plasma_frequency_eV": 2.98, "highest_plasma_frequency_eV": 3.48, "resistivity_times_mean_free_path_along_best_axis_1e-16_ohm_m2": 19.4, "resistivity_times_mean_free_path_along_worst_axis_1e-16_ohm_m2": 26.7}, "ground_state": {"method": "r²SCAN", "program": "dft", "energy_above_hull_meV_per_atom": 83, "magnetic_order": "none"}, "notes_on_the_results": {"notes": ["The plasma frequency is 3.48 eV along a, 3.26 along c and 2.98 along b, with a root mean square of 3.25. On their own k-mesh, these sums have 0.41 states per eV and atom at the Fermi level.", "The resistivity times λ is 19.4 × 10⁻¹⁶ Ω m² along a, 26.5 along c and 26.7 along b, with a harmonic mean of 23.7."]}, "run_times": {"this_property": ["r²SCAN single point with band energies, 15 runs (14 atoms, 135 k-points): from 10 s (bands at 54 k-points) to 2.6 min (bands at 1,485 k-points) on 16 vCPUs, summing to 17 min.", "BoltzTraP2, band interpolation and Boltzmann transport, 5 runs (14 atoms, 6 bands): from 4 s (54 irreducible k-points) to 36 s (2,022 irreducible k-points) on 4 vCPUs (AMD EPYC), summing to 57 s.", "BoltzTraP2, band interpolation and Boltzmann transport (14 atoms, 6 bands, 5,940 irreducible k-points): 2.0 min on 32 vCPUs (AMD EPYC).", "Together these used 5.7 vCPU-hours."]}}